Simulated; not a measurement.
{"formula": "NbN", "space_group": "P-6m2", "property": "dilute substitutional solute", "of": {"solute": "Bi"}, "method": {"name": "r²SCAN supercell, relaxed in a fixed cell and corrected for its strain", "program": "dft", "known_error": "In pure non-magnetic metals, plain r²SCAN missed 22 measured heats of solution by 0.13 eV on average and up to 0.5, 32 changes of volume by 0.6 Å³ and up to 3.8, with transition metals' the worst, and 18 bindings with a vacancy by 0.07 eV and up to 0.2, and all three heats at saturation were 0.3 to 0.7 eV too high; no compound was checked."}, "notes": ["One atom of Bi took the place of one of Nb or N in a supercell of 64 atoms that repeats every 9.7 Å, and the atoms were relaxed in the fixed cell. Each of two unlike sites was calculated.", "No site between the atoms was calculated. Each relaxation kept its starting symmetry, so a lower form with less would have been missed. Zero-point motion and the entropy of vibrations are left out.", "The remaining notes are on the crystal's structure and ground state.", "A real form can lie above another if it is made at high pressure or temperature. DFT can also misrank two forms, as r²SCAN puts rutile above anatase, and hcp Co above bcc."], "caution": "Some of these results are doubtful; see the notes after them.", "structure": {"cell": {"a": 2.953, "c": 2.877}, "sites": [["Nb", "1a", 0, 0, 0], ["N", "1d", "1/3", "2/3", 0.5]], "relaxed_in": "r²SCAN", "starting_structure": "a calculated one from the Materials Project"}, "values": {"replaces": "Nb", "heat_of_solution_from_its_element_eV": 5.26, "chemical_potential_of_the_replaced_atom_for_that_heat_from_its_element_eV": -1.63, "heat_of_solution_at_saturation_eV": 5.26, "change_of_volume_Å3_per_solute_atom": 8.5}, "ground_state": {"method": "r²SCAN", "program": "dft", "energy_above_hull_meV_per_atom": 6, "magnetic_order": "none"}, "notes_on_the_results": {"notes": ["Its heat of solution on Nb is 5.26 eV, counted from rhombohedral Bi (space group R-3m). That is for the growth of the host that favours the solute most, with a chemical potential, counted from the element at 0 K, of −1.63 eV for Nb, in equilibrium with N₂ gas at 1000 K and 1 bar. It would be 10.20 eV on N, in the growth that favours each. So those differences aren't site preferences. In a growth in which the host is poorest in Nb, the Bi prefers the site of Nb to that of N by 6.07 eV. In a growth in which the host is poorest in N, the Bi prefers the site of Nb to that of N by 3.79 eV. None of the compounds of Bi that were calculated would form first in that growth, so the heat at saturation is the same. The higher that is, the less dissolves.", "Relaxing moves the nearest atoms: 6 N by 0.19 Å outwards on average. By the cell's stress and the host's bulk modulus, each atom of Bi would swell the crystal by 8.5 Å³, or 78% of a mean atom's volume. For the fixed cell's strain, 0.07 eV has been taken off its energy there. For so large a misfit, larger cells changed the heats by up to 0.2 eV in our tests. No moment was put on the solute.", "The remaining notes are on the crystal's structure and ground state.", "The crystal lies 6 meV per atom above another structure of this formula, one built by analogy with a form of TaN, in space group P-62m."]}, "run_times": {"this_property": ["Choice of a supercell: 4 s on 16 vCPUs (AMD EPYC).", "r²SCAN single point, 3 runs (2 atoms, 6,912 k-points): 8 to 14 s each on 4 vCPUs (AMD EPYC), summing to 32 s.", "r²SCAN single point, 4 runs (64 atoms): from 69 s (3×3×3 k-mesh, spin-polarised) to 2.5 min (6×6×6 k-mesh) on 16 vCPUs (AMD EPYC), summing to 7.0 min.", "r²SCAN relaxation in a fixed cell, 4 runs (64 atoms, 3×3×3 k-mesh): from 45 s (4 steps) to 86 s (6 steps) on 16 vCPUs (AMD EPYC), summing to 3.7 min.", "Together these used 2.9 vCPU-hours.", "Its runs, timed or not, include those on the perfect crystal, but not any shared ones behind its elements' energies and its competing phases."]}}